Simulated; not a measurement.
{"formula": "Ga2Ge2O7", "space_group": "P2_1/c", "property": "electronic permittivity and Born charges", "method": {"name": "HSE06 perturbation theory, with the ions held, on the structure from r²SCAN", "program": "dft", "known_error": "In our tests of HSE06 on 19 crystals without moments, the electronic permittivity was typically 2% from the measured one, and at worst 35% too low."}, "notes": ["Those differ slightly, which adds to the error of any difference between the runs, and can by itself fail a check.", "The indices and the reflectance, at normal incidence, hold well below the gap and above the vibrations, and the polarisability is by Clausius and Mossotti's relation. A single permittivity is a mean over directions, and the single index and the reflectance follow from the mean electronic permittivity. The principal indices are listed lowest first, and the birefringence is their spread.", "Tensors have x along a and y in the plane of a and b, and a Born tensor is that of the atom at its site's listed position, with a row for each direction of the field. An element's sites are numbered in the structure's order.", "The structure's stability wasn't tested in HSE06.", "The remaining notes are on the crystal's structure and ground state.", "The gap in r²SCAN is typically 20 to 30% too narrow, by our tests."], "caution": "Some of these results are doubtful; see the notes after them.", "values": {"electronic_permittivity": 3.2, "refractive_index": 1.79, "principal_refractive_indices": [1.783, 1.788, 1.793], "birefringence": 0.01, "reflectance_below_the_gap": 0.08, "electronic_polarisability_Å3_per_formula_unit": 13.3, "electronic_permittivity_tensor": [[3.19, 0, 0.01], [0, 3.22, 0], [0.01, 0, 3.19]], "born_charges_e": [{"site": "Ga", "mean": 3.15, "tensor": [[2.92, 0.26, 0.02], [0.04, 3.06, 0.06], [0.18, -0.21, 3.48]]}, {"site": "Ge", "mean": 3.54, "tensor": [[3.65, 0.24, 0.08], [0.04, 3.7, 0.09], [-0.05, -0.19, 3.25]]}, {"site": "O1", "mean": -1.95, "tensor": [[-2.0, 0.73, 0.77], [0.68, -2.01, -0.68], [0.86, -0.77, -1.85]]}, {"site": "O2", "mean": -1.99, "tensor": [[-2.06, -0.56, -0.23], [-0.64, -1.75, -0.02], [-0.37, -0.1, -2.15]]}, {"site": "O3", "mean": -1.72, "tensor": [[-1.4, 0.32, 0.14], [0.35, -2.27, -0.31], [0.15, -0.34, -1.48]]}, {"site": "O4", "mean": -2.01, "tensor": [[-2.11, -0.57, -0.39], [-0.55, -1.73, -0.17], [-0.34, -0.15, -2.18]]}]}, "structure": {"cell": {"a": 4.984, "b": 9.688, "c": 5.583, "beta": 103.08}, "sites": [["Ga", "4e", 0.3407, 0.1859, 0.6564], ["Ge", "4e", 0.1577, 0.6033, 0.323], ["O", "2a", 0, 0, 0], ["O", "4e", 0.1005, 0.2186, 0.3253], ["O", "4e", 0.3073, 0.5012, 0.1384], ["O", "4e", 0.42, 0.7096, 0.5006]], "relaxed_in": "r²SCAN", "starting_structure": "a calculated one from the Alexandria database"}, "ground_state": {"method": "r²SCAN", "program": "dft", "energy_above_hull_meV_per_atom": 56, "magnetic_order": "none"}, "notes_on_the_results": {"notes": ["The field's k-mesh was a little too coarse. So HSE06's response is corrected by two thirds of the change that r²SCAN shows from that mesh to a converged one, since HSE06's electronic permittivity changed by about that share in our tests. Uncorrected, the mean electronic permittivity is 3.17.", "The remaining notes are on the crystal's structure and ground state.", "Another structure of this formula, one built by analogy in space group C2/c, lies 20 meV per atom below the crystal."]}, "run_times": {"this_property": ["HSE06 single point (22 atoms, 12 k-points): 18 s on 16 vCPUs (AMD EPYC).", "HSE06 DFPT permittivity and Born charges with their ground state (22 atoms, 12 k-points): 8.5 min on 16 vCPUs (AMD EPYC).", "r²SCAN DFPT permittivity and Born charges with their ground state (22 atoms, 12 k-points): 50 s on 16 vCPUs (AMD EPYC).", "r²SCAN DFPT permittivity and Born charges with their ground state (22 atoms, 40 k-points, further k-points of its own for the field's response): 25 s on 16 vCPUs (AMD EPYC).", "Together these used 2.7 vCPU-hours."]}}